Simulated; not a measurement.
{"subject": "Diffusion of one Cu adatom on Cu(111) with Ir in a quarter of its top layer", "series": ["Adatoms on Cu(111) with Ir in a quarter of its top layer, in which the adatom changes", "Cu adatoms on Cu(111), with a solute in a quarter of its top layer, in which the solute changes"], "substrate": "The cell has Cu₆₀Ir₄ and one adatom, in 10.07 × 10.07 Å at 60°, and is 21.7 Å high. It was cut from the fcc crystal (a = 3.561 Å in r²SCAN+rVV10), with close-packed rows along x, and its lowest 32 atoms are held. The added element's arrangement is a chosen model, p(2×2), and wasn't compared with others, such as mixed, clustered or misfitted ones. The clean slab was relaxed in each semilocal method, also from one random shake, which found nothing lower by over 0.02 eV. No other reconstruction was tried, whatever the real face does.", "method": {"r²SCAN+rVV10": "Plane-wave PAW in the DFT code, with a cutoff of 570 eV (the middle of a smooth one), 3 × 3 k-points centred on Γ, Gaussian smearing of 0.15 eV extrapolated to zero, and a dipole correction. Sites and saddles were run without spin, unless a test of each found a lower magnetic state. Each site and saddle is converged to 0.03 eV/Å on DFT's own forces, and each saddle's DFT curvature along its path is negative or nearly zero, unless a doubt says otherwise. Forces had an SCF tolerance of 1e-6 eV an atom, which is looser than the default. Each energy had the default, and the program's search for lower electronic states.", "PBEsol": "Converged in the same way at its own lattice constant (+0.1%), with a cutoff of 420 eV. Its points began at r²SCAN+rVV10's, and it had no search of its own for other sites or paths.", "RPBE": "Converged in the same way at its own lattice constant (+3.2%), with a cutoff of 420 eV. Its points began at r²SCAN+rVV10's, and it had no search of its own for other sites or paths.", "search": "The learned potential PET-MAD-S v1.6.0, corrected to this case's 13 r²SCAN+rVV10 points, proposed the structures. From 10 unlike places it found 3 sites and traced 4 paths between sites, and 6 exchanges with one surface atom, of which DFT followed the lowest if it came within about 0.6 eV of the hops. Every energy here is DFT's, but which sites a saddle joins, and the stability of each point in other directions, rest on that corrected potential. An exchange that DFT didn't follow can still end far below the adatom's lowest site.", "left_out": "The energies have no zero-point or thermal part, and no spin–orbit coupling. The cell is neutral, and the surface has no defects but those named."}, "known_errors": ["No measurement on a strained, capped, alloyed or partly covered metal was compared. Against 87 measured barriers on flat faces, mostly of metals, r²SCAN+rVV10's median error is 26% (0.08 eV), more often too high than too low, which misses our mark of 20%. Between cases that share an adatom or a substrate and differ by over 0.1 eV, it has the right order in 169 of 186 pairs, with a mean error of 47% of the mean difference. The measurements have errors too, and those of different laboratories sometimes differ severalfold. On the 67 that all three have, the median errors are 25% in r²SCAN+rVV10, 26% in PBEsol and 19% in RPBE.", "Against 26 measured adsorption energies of metal atoms, nearly all on metals, r²SCAN+rVV10's median error is 26% (0.53 eV; always guessing the measured median gives 15%), and it binds too strongly in 21. That misses our mark of 10%.", "A harder search from other starts, begun on another potential, was made for 24 random cases of this sort. It changed none of 31 barriers by over 0.03 eV, and 2 more had a value in only one of the searches. Rearranged structures are only met by chance, and it met one over 0.1 eV below the usual search's lowest in 1 of those cases. In one its lowest site was 1.6 eV (20%) higher.", "In 15 random cases on flat metals, two more layers with a finer k-mesh and more vacuum changed barriers by a mean of 0.01 eV (2% of their mean size) and at most 0.03 eV, and adsorption energies by a mean of 0.04 eV (1% or less of their mean size) and at most 0.14 eV. In 1 case the larger cell gave no barrier. In one more the two cells' lowest sites were unlike structures, 2.8 eV apart.", "In 11 random cases on flat metals, a wider cell changed barriers by a mean of 0.01 eV (3% of their mean size) and at most 0.07 eV, and adsorption energies by a mean of 0.04 eV (1% of their mean size) and at most 0.11 eV. In one more the two cells' lowest sites were unlike structures, 1.1 eV apart."], "meanings": "An adsorption energy is from the clean slab and the free atom, and is negative where the atom binds. A barrier for hopping is the highest saddle on the lowest route that was found from the adatom's lowest site to a copy of it, less that site's energy. A structure counts as rearranged, and not as a site, if an atom of the slab has left its place, or if the adatom lies over 2 Å below where it would touch the slab from above (by covalent radii).", "energies_eV": {"barrier for hopping, in the easiest direction": {"r²SCAN+rVV10": 0.291, "PBEsol": 0.293, "RPBE": 0.331}, "adsorption energy": {"r²SCAN+rVV10": -3.333, "PBEsol": -3.272, "RPBE": -2.514}}, "agreement_between_methods": ["The barrier for hopping spans 0.040 eV among these 3 methods, or 13% of their mean size.", "The adsorption energy spans 0.819 eV among these 3 methods, or 27% of their mean size.", "They agree on the sign of each energy that more than one of them gives."], "rates_per_second": {"about": "At 25, 100, 250 and 400 °C, for crossing one copy of that saddle from the site that its barrier counts from, by transition-state theory with no tunnelling or recrossing. Every method takes r²SCAN+rVV10's prefactors, which treat the adatom alone, on a held slab, as a quantum harmonic oscillator. The prefactors haven't been checked against measurements, and an error of 0.1 eV in a barrier changes a rate 49-fold at 25 °C and 5.6-fold at 400 °C.", "hopping, in the easiest direction": {"prefactor": "2.6e12, 2.6e12, 2.6e12, 2.6e12 (from vibrations of 2.3, 2.9 and 6.3 THz at the site, and 2.9 and 5.8 THz across the saddle)", "r²SCAN+rVV10": "3.2e7, 3.1e8, 4.1e9, 1.7e10", "PBEsol": "2.9e7, 2.9e8, 3.9e9, 1.7e10", "RPBE": "6.7e6, 8.8e7, 1.7e9, 8.6e9", "fastest_over_slowest": "4.7, 3.5, 2.4, 2"}}, "routes_in_r²SCAN+rVV10": {"barrier for hopping, in the easiest direction": "Routes of this height span the whole plane. On the corrected potential one of them has 3 moves, of 2.7, 1.3 and 1.4 Å, and advances by (-2.5, -4.4) Å."}, "sites_and_saddles_in_r²SCAN+rVV10": {"lowest site": {"place": "an hcp hollow (above an atom of the second layer)", "nearest_neighbours_A": "1 Ir at 2.39, 2 Cu at 2.40", "height_over_the_clean_slab's_outermost_atom_A": 1.85, "most_displaced_atom_of_the_slab": "Cu, by 0.03 Å", "adatom's_Bader_charge_e": 0.17, "adatom's_Hirshfeld_moment_muB": 0.0, "change_in_the_work_function_eV": -0.54, "atoms_around_the_adatom_A": "Cu 0.00 0.00 0.00; Ir -1.19 0.69 -1.96; Cu 1.37 0.68 -1.85; Cu 0.10 -1.53 -1.85; Cu 0.09 2.86 -1.83; Cu -2.43 -1.51 -1.83; Cu 2.61 -1.51 -1.84; Cu 0.09 -0.05 -4.00; Cu -2.42 2.86 -1.87; Cu -3.69 0.66 -1.87"}, "saddle of the hop": {"energy_over_the_lowest_site_eV": 0.291, "place": "an fcc hollow (above no atom of the second layer)", "nearest_neighbours_A": "1 Cu at 2.32, 1 Cu at 2.33, 1 Cu at 2.38", "height_over_the_clean_slab's_outermost_atom_A": 1.75, "most_displaced_atom_of_the_slab": "Cu, by 0.09 Å", "adatom's_Bader_charge_e": 0.16, "adatom's_Hirshfeld_moment_muB": 0.0, "change_in_the_work_function_eV": -0.51, "adatom's_rough_share_of_the_motion_along_the_path": 0.78, "atoms_around_the_adatom_A": "Cu 0.00 0.00 0.00; Cu -0.12 1.44 -1.82; Cu 1.19 -0.83 -1.82; Cu -1.38 -0.80 -1.76; Ir 2.39 1.38 -1.83; Ir -2.64 1.38 -1.85; Ir -0.12 -2.98 -1.85; Cu 1.14 0.65 -3.90; Cu 1.16 3.58 -1.75; Cu 3.68 -0.79 -1.75; Cu -1.36 0.65 -3.90; Cu -0.11 -1.51 -3.90"}, "other site 1": {"energy_over_the_lowest_site_eV": 0.022, "place": "an fcc hollow (above no atom of the second layer)", "nearest_neighbours_A": "1 Ir at 2.39, 2 Cu at 2.41", "height_over_the_clean_slab's_outermost_atom_A": 1.85, "most_displaced_atom_of_the_slab": "Cu, by 0.03 Å", "adatom's_Bader_charge_e": 0.17, "adatom's_Hirshfeld_moment_muB": 0.0, "change_in_the_work_function_eV": -0.53, "atoms_around_the_adatom_A": "Cu 0.00 0.00 0.00; Ir 1.18 -0.68 -1.96; Cu -0.10 1.54 -1.85; Cu -1.38 -0.69 -1.85; Cu 2.41 1.52 -1.83; Cu -0.11 -2.84 -1.83; Cu -2.63 1.52 -1.84; Cu 3.68 -0.68 -1.87; Cu 2.43 -2.84 -1.87"}}, "clean_surface": {"work_function_eV": {"r²SCAN+rVV10": 5.21, "PBEsol": 5.24, "RPBE": 4.9}, "top_layer's_d_band_centre_from_the_Fermi_level_eV": {"r²SCAN+rVV10": {"Cu": -2.46, "Ir": -1.74}}}, "free_atom": {"moment_muB": {"r²SCAN+rVV10": 1.0, "PBEsol": 1.0, "RPBE": 1.0}}, "run_times": ["r²SCAN+rVV10 relaxation of a bulk metal in the DFT code (1 atoms): 8 s on 8 vCPUs (AMD EPYC).", "r²SCAN+rVV10 relaxation of a clean slab (64 atoms): 462 s on 16 vCPUs (AMD EPYC).", "search for sites and paths on the learned potential PET-MAD-S v1.6.0 (65 atoms): 477 s on 8 vCPUs (AMD EPYC).", "r²SCAN+rVV10 single points that steer the search in the DFT code, 2 runs (65 atoms): 169 to 402 s each on 16 vCPUs (AMD EPYC, Intel Xeon).", "search for sites and paths on the learned potential PET-MAD-S v1.6.0, corrected to the DFT points so far, 3 runs (65 atoms): 229 to 664 s each on 8 vCPUs (AMD EPYC).", "r²SCAN+rVV10 points that settle a minimum, and its search for lower states, in the DFT code, 3 runs (65 atoms): 657 to 1,306 s each on 16 vCPUs (Intel Xeon).", "r²SCAN+rVV10 points that settle a saddle, and its search for lower states, in the DFT code (65 atoms): 720 s on 16 vCPUs (Intel Xeon).", "r²SCAN+rVV10 single point of a clean slab, with the search for lower states, in the DFT code (64 atoms): 494 s on 16 vCPUs (AMD EPYC).", "r²SCAN+rVV10 states of a free atom in the DFT code (1 atoms): 40 s on 8 vCPUs (AMD EPYC).", "r²SCAN+rVV10 single points for the adatom's vibrations in the DFT code, 2 runs (65 atoms): 405 to 414 s each on 16 vCPUs (AMD EPYC, Intel Xeon).", "PBEsol relaxation of a bulk metal in the DFT code (1 atoms): 7 s on 8 vCPUs (AMD EPYC).", "PBEsol relaxation of a clean slab, 2 runs (64 atoms): 34 to 164 s each on 16 vCPUs (AMD EPYC).", "PBEsol single point of a clean slab, with the search for lower states, in the DFT code (64 atoms): 158 s on 16 vCPUs (AMD EPYC).", "PBEsol states of a free atom in the DFT code (1 atoms): 11 s on 8 vCPUs (AMD EPYC).", "PBEsol points that settle a minimum, and its search for lower states, in the DFT code, 2 runs (65 atoms): 154 to 163 s each on 16 vCPUs (AMD EPYC).", "PBEsol points that settle a saddle, and its search for lower states, in the DFT code (65 atoms): 213 s on 16 vCPUs (Intel Xeon).", "RPBE relaxation of a bulk metal in the DFT code (1 atoms): 6 s on 8 vCPUs (AMD EPYC).", "RPBE relaxation of a clean slab, 2 runs (64 atoms): 25 to 232 s each on 16 vCPUs (AMD EPYC, Intel Xeon).", "RPBE single point of a clean slab, with the search for lower states, in the DFT code (64 atoms): 198 s on 16 vCPUs (AMD EPYC).", "RPBE states of a free atom in the DFT code (1 atoms): 11 s on 8 vCPUs (AMD EPYC).", "RPBE points that settle a minimum, and its search for lower states, in the DFT code, 2 runs (65 atoms): 273 s each on 16 vCPUs (Intel Xeon).", "RPBE points that settle a saddle, and its search for lower states, in the DFT code (65 atoms): 199 s on 16 vCPUs (AMD EPYC)."]}